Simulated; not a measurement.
{"reaction": "Ir(guan)3 → Ir(guan)2 + guan", "what": "Loss of guan from tris(N,N'-diisopropyl-2-dimethylamidoguanidinato)iridium as a radical, in the gas", "ligands": {"guan": "N,N'-diisopropyl-2-dimethylamidoguanidinato"}, "about": "Each species is calculated as one uncharged molecule in vacuum, in its lowest form found, whatever its form in a real solid, liquid or vapour. Molecules are chosen to fill series, and some have never been made.", "series": ["Loss of guan from M(guan)3 as a radical, in the gas", "Loss of X from IrX3 as a radical, in the gas"], "method": {"program": "The DFT code, in Gaussian basis sets, with all electrons and scalar relativity (X2C).", "structures": "Shapes, conformers and spins were searched with the learned potential OrbMol-v2. The lowest few of each spin were then relaxed in PBE0-D3(BJ), which also gave the harmonic vibrations. That used x2c-TZVPPall on C and H, and the energies' basis on other atoms.", "energies": "Single points on those structures, each with a search for lower electronic states, in x2c-TZVPPall (quadruple zeta from K on) with added diffuse functions, and with no counterpoise correction. Open shells are unrestricted, and so is a singlet where that lowers it. Each species has the spin that is lowest in ωB97M-V, which is the main method. ωB97M(2) is a double hybrid. Its second-order term can fail badly for a partly filled d shell, above all in the first row.", "thermal_terms": "An ideal gas at 1 bar, of rigid rotors with PBE0-D3(BJ)'s unscaled harmonic vibrations. The entropy of modes under about 100 cm⁻¹ is damped by Grimme's formula. Only one conformer counts, so entropies and free energies of floppy molecules are rough. All the methods share these terms, and the spin–orbit shift.", "charges_and_bond_orders": "Intrinsic charges and spin populations come from the DFT code's own form of intrinsic atomic orbitals, and bond orders are Wiberg–Mayer indices in similar orbitals.", "spin_orbit_coupling": "Its shift is that of self-consistent two-component PBE0, in a triple-zeta basis with spin–orbit core potentials on heavy atoms. A light degenerate radical has its first-order lowering instead, and a free F, Cl or Br atom has its hydride's shift plus that lowering (an atom's from the DFT code's built-in PBE atom)."}, "check_against_measurements": "This reaction counts as unchecked, as the check had too few cases like it. On 30 measured transition metals' bond enthalpies (nearly all to F, Cl or methyl, and none of them to Zr or Hf), ωB97M-V is off by a mean of 18 kJ/mol (4.8%), and passes the marks that were set beforehand.", "check_of_the_search": "Of 139 random reactions that were searched again, with 2.5 times the effort and other random starts, 0 of 263 species and 2 of 32 saddles came out over 4 kJ/mol lower. The largest fall in a barrier was 41 kJ/mol (13%). The reaction enthalpies moved by a mean of 0.1 kJ/mol (0.04%). That leaves out 1 whose repeat hadn't ended.", "products_less_reactants": {"enthalpy_at_298_K_kJ_per_mol": {"ωB97M-V": 298.0, "PBE0-D3(BJ)": 273.7, "r²SCAN-D4": 257.6, "ωB97M(2)": 304.6}, "agreement": "The 4 values agree on its sign. They span 47 kJ/mol, or 16% of ωB97M-V's.", "its_parts_kJ_per_mol": {"ωB97M-V electronic energy": 320.6, "spin–orbit shift": -8.8, "PBE0-D3(BJ) zero-point energy": -17.1, "heating to 298 K": 3.3}, "PBE0-D3(BJ)_entropy_at_298_K_J_per_mol_K": 281, "ωB97M-V_Gibbs_energy_at_1_bar_kJ_per_mol": {"298 K": 214, "500 K": 159, "700 K": 104}, "D3(BJ)_dispersion's_part_of_PBE0's_value_kJ_per_mol": 97.8}, "the_broken_bond_in_PBE0-D3(BJ)": {"ligand": "guan", "binds": "by 2 of its 2 possible donor atoms", "distances_Å": {"Ir–N": [2.105, 2.106]}, "sum_of_those_bonds'_orders": 0.9, "ligand's_intrinsic_charge_e": -0.35, "ligand's_Bader_charge_e": -0.43, "electronic_energy_to_part_the_unrelaxed_fragments_kJ_per_mol": 539, "their_relaxation_afterwards_kJ_per_mol": {"the rest": -184, "the ligand": -59}}, "ceilings_on_the_rate": {"method": "A rough ceiling, as no path was searched: the equilibrium constant, times the rate at which the two products would rejoin if every collision of hard spheres 5 Å across did so, and at most kT/h. A barrier to rejoining, a change of spin or the need to line up makes the real rate lower, perhaps by powers of ten. It's the forward rate alone, in the high-pressure limit, so a small molecule at a reactor's pressure can be far slower, and a surface far faster. The rates aren't checked against measurements, and an error of 10 kJ/mol changes one 8-fold at 300 °C. The methods share their entropies, whose error can be tenfold too, and isn't in the spread.", "200 °C": {"log10_of_the_rate_per_s": {"ωB97M-V": -8.8, "PBE0-D3(BJ)": -6.1, "r²SCAN-D4": -4.3, "ωB97M(2)": -9.5}, "spread_across_methods_in_powers_of_ten": 5.2, "in_ωB97M-V": {"set_by": "the products' parting", "ΔH_kJ_per_mol": 297, "log10_of_the_prefactor_of_exp(−ΔH/RT)_per_s": 24.0}}, "300 °C": {"log10_of_the_rate_per_s": {"ωB97M-V": -3.2, "PBE0-D3(BJ)": -0.9, "r²SCAN-D4": 0.5, "ωB97M(2)": -3.8}, "spread_across_methods_in_powers_of_ten": 4.3, "in_ωB97M-V": {"set_by": "the products' parting", "ΔH_kJ_per_mol": 296, "log10_of_the_prefactor_of_exp(−ΔH/RT)_per_s": 23.8}}, "400 °C": {"log10_of_the_rate_per_s": {"ωB97M-V": 0.8, "PBE0-D3(BJ)": 2.7, "r²SCAN-D4": 3.9, "ωB97M(2)": 0.3}, "spread_across_methods_in_powers_of_ten": 3.7, "in_ωB97M-V": {"set_by": "the products' parting", "ΔH_kJ_per_mol": 295, "log10_of_the_prefactor_of_exp(−ΔH/RT)_per_s": 23.7}}}, "species": [{"species": "Ir(guan)3", "name": "tris(N,N'-diisopropyl-2-dimethylamidoguanidinato)iridium", "formula": "C27H60IrN9", "spin": "singlet", "spins_tried": ["singlet", "triplet", "quintet"], "starts_relaxed": {"by the learned potential": 118, "by DFT, until clearly higher": 7}, "in_PBE0-D3(BJ)": {"bonds_to_the_centre": [{"ligand": "guan", "count": 2, "binds": "by 2 of its 2 possible donor atoms", "distances_Å": {"Ir–N": [2.072, 2.095]}, "sum_of_those_bonds'_orders": 0.94, "ligand's_intrinsic_charge_e": -0.32}, {"ligand": "guan", "count": 1, "binds": "by 2 of its 2 possible donor atoms", "distances_Å": {"Ir–N": [2.105, 2.106]}, "sum_of_those_bonds'_orders": 0.9, "ligand's_intrinsic_charge_e": -0.35}], "angles_degrees": {"N–Ir–N": [62, 86, 89, 104, 106, 107, 163, 165]}, "centre's_charge_e": {"intrinsic": 0.97, "Bader": 1.26}, "dipole_moment_D": 0.16, "highest_filled_level_eV": -4.46, "orbital_gap_eV": 4.23, "zero_point_energy_kJ_per_mol": 2294.1, "entropy_at_298_K_J_per_mol_K": 1065, "strongest_harmonic_infrared_bands_[cm⁻¹,km/mol]": [[1576, 1085], [1588, 374], [1596, 439], [2980, 341], [3048, 358]], "atoms_Å": "Ir 0.000 0.000 0.000; C -1.505 1.493 3.673; C -1.779 0.273 2.801; C -2.982 0.511 1.911; N -0.650 -0.118 1.988; C 0.528 -0.516 2.443; N 0.880 -0.816 3.754; C -0.022 -1.490 4.644; C 1.931 -0.064 4.391; N 1.370 -0.613 1.428; C 2.646 -1.277 1.475; C 2.611 -2.572 0.678; C 3.755 -0.361 0.978; H -0.631 1.342 4.308; H -1.325 2.376 3.059; H -2.362 1.697 4.321; H -2.043 -0.554 3.473; H -2.772 1.306 1.197; H -3.219 -0.388 1.342; H -3.851 0.790 2.511; H -0.692 -2.136 4.080; H -0.625 -0.806 5.260; H 0.557 -2.123 5.324; H 1.530 0.698 5.075; H 2.532 0.445 3.641; H 2.583 -0.725 4.972; H 2.854 -1.539 2.517; H 1.939 -3.292 1.146; H 3.604 -3.022 0.610; H 2.245 -2.375 -0.330; H 3.815 0.543 1.585; H 3.557 -0.061 -0.051; H 4.723 -0.865 1.012; C 0.761 -1.550 -3.135; C 1.635 -0.340 -2.881; C 3.103 -0.745 -2.793; N 1.160 0.358 -1.707; C 1.617 1.519 -1.262; N 2.493 2.391 -1.896; C 2.438 2.619 -3.313; C 3.746 2.718 -1.266; N 1.088 1.761 -0.075; C 1.114 3.034 0.596; C -0.270 3.666 0.611; C 1.665 2.894 2.007; H 1.093 -2.080 -4.030; H -0.279 -1.250 -3.268; H 0.799 -2.230 -2.285; H 1.531 0.314 -3.756; H 3.428 -1.199 -3.733; H 3.743 0.114 -2.594; H 3.257 -1.472 -1.995; H 1.422 2.477 -3.676; H 3.114 1.971 -3.889; H 2.721 3.657 -3.516; H 4.584 2.161 -1.710; H 3.963 3.786 -1.366; H 3.705 2.470 -0.208; H 1.773 3.701 0.031; H -0.993 2.959 1.019; H -0.284 4.574 1.219; H -0.584 3.924 -0.400; H 1.042 2.211 2.584; H 2.679 2.492 1.992; H 1.683 3.860 2.517; C -3.166 2.312 -1.347; C -2.324 1.263 -2.067; C -1.280 1.952 -2.933; N -1.731 0.307 -1.160; C -2.075 -0.970 -1.143; N -3.200 -1.495 -1.764; C -3.114 -2.603 -2.671; C -4.511 -0.967 -1.522; N -1.195 -1.674 -0.451; C -1.450 -3.027 -0.011; C -1.324 -3.169 1.498; C -0.549 -4.048 -0.699; H -2.550 2.888 -0.658; H -3.609 3.005 -2.066; H -3.975 1.858 -0.774; H -2.986 0.704 -2.738; H -0.707 1.223 -3.505; H -0.587 2.518 -2.311; H -1.765 2.643 -3.627; H -2.072 -2.851 -2.855; H -3.620 -3.501 -2.289; H -3.575 -2.347 -3.633; H -4.466 -0.204 -0.749; H -5.186 -1.760 -1.174; H -4.957 -0.521 -2.421; H -2.488 -3.263 -0.274; H -0.308 -2.935 1.816; H -2.005 -2.491 2.012; H -1.553 -4.194 1.800; H -0.782 -5.057 -0.351; H -0.669 -4.028 -1.782; H 0.497 -3.846 -0.473"}}, {"species": "Ir(guan)2", "name": "bis(N,N'-diisopropyl-2-dimethylamidoguanidinato)iridium", "formula": "C18H40IrN6", "spin": "doublet", "⟨S²⟩_in_ωB97M-V": 0.753, "spins_tried": ["doublet", "quartet"], "starts_relaxed": {"by the learned potential": 70, "by DFT, until clearly higher": 5}, "in_PBE0-D3(BJ)": {"bonds_to_the_centre": [{"ligand": "guan", "count": 2, "binds": "by 2 of its 2 possible donor atoms", "distances_Å": {"Ir–N": [2.041, 2.062]}, "sum_of_those_bonds'_orders": 1.06, "ligand's_intrinsic_charge_e": -0.29}], "angles_degrees": {"N–Ir–N": [64, 116, 117, 174, 178]}, "centre's_charge_e": {"intrinsic": 0.57, "Bader": 0.81}, "centre's_intrinsic_spin_population": 0.86, "dipole_moment_D": 0.4, "highest_filled_level_eV": -4.35, "orbital_gap_eV": 3.04, "zero_point_energy_kJ_per_mol": 1524.6, "entropy_at_298_K_J_per_mol_K": 834, "strongest_harmonic_infrared_bands_[cm⁻¹,km/mol]": [[1091, 197], [1221, 232], [1545, 716], [1600, 831], [2997, 257]], "atoms_Å": "Ir 0.000 0.000 0.000; C 3.446 0.039 -1.843; C 2.812 -1.162 -1.148; C 3.335 -1.279 0.264; N 1.361 -1.056 -1.133; C 0.676 -0.880 -2.262; N 1.003 -1.373 -3.502; C 0.939 -0.542 -4.675; C 1.691 -2.624 -3.652; N -0.401 -0.151 -1.995; C -1.599 -0.195 -2.811; C -2.022 1.193 -3.261; C -2.712 -0.917 -2.064; H 4.535 -0.036 -1.829; H 3.124 0.118 -2.882; H 3.151 0.956 -1.327; H 3.112 -2.068 -1.688; H 4.424 -1.358 0.264; H 3.048 -0.393 0.832; H 2.926 -2.156 0.764; H 1.941 -0.397 -5.100; H 0.305 -0.983 -5.451; H 0.540 0.435 -4.413; H 1.264 -3.175 -4.496; H 2.766 -2.499 -3.843; H 1.561 -3.224 -2.753; H -1.372 -0.785 -3.705; H -2.912 1.141 -3.891; H -2.251 1.825 -2.404; H -1.228 1.684 -3.826; H -3.633 -0.927 -2.651; H -2.420 -1.947 -1.853; H -2.906 -0.431 -1.108; C -1.260 3.310 0.024; C -2.064 2.350 0.889; C -3.447 2.096 0.311; N -1.320 1.121 1.087; C -0.786 0.795 2.257; N -1.245 1.215 3.484; C -0.346 1.591 4.539; C -2.648 1.255 3.790; N 0.253 -0.011 2.049; C 0.631 -0.999 3.049; C 2.057 -0.835 3.558; C 0.392 -2.402 2.511; H -0.315 3.559 0.510; H -1.816 4.233 -0.157; H -1.020 2.849 -0.935; H -2.190 2.822 1.869; H -4.000 3.033 0.214; H -3.380 1.641 -0.676; H -4.024 1.422 0.947; H -0.619 2.579 4.929; H 0.668 1.649 4.152; H -0.360 0.884 5.378; H -2.859 0.654 4.683; H -3.216 0.840 2.961; H -3.003 2.275 3.981; H -0.039 -0.863 3.905; H 2.243 0.183 3.903; H 2.237 -1.515 4.394; H 2.784 -1.061 2.781; H 0.965 -2.563 1.597; H -0.661 -2.541 2.263; H 0.683 -3.155 3.247"}}, {"species": "guan", "name": "the neutral radical of the N,N'-diisopropyl-2-dimethylamidoguanidinato ligand", "formula": "C9H20N3", "smiles": "CC(C)[N]C(=NC(C)C)N(C)C", "spin": "doublet", "⟨S²⟩_in_ωB97M-V": 0.786}], "run_times": ["search over shapes, conformers and spins, with the learned potential OrbMol-v2, 3 runs (32 to 97 atoms): 256 to 8,285 s each on 4 vCPUs (AMD EPYC).", "PBE0-D3(BJ) relaxations and vibrations, in the DFT code, 2 runs (65 to 97 atoms): 274 to 338 s each on one H200.", "single points in four functionals, with PBE0's charges and bond orders, in the DFT code, 2 runs (65 to 97 atoms): 82 to 134 s each on one H200.", "PBE0-D3(BJ) relaxations and vibrations, in the DFT code (32 atoms): 231 s on 16 vCPUs (AMD EPYC).", "single points in four functionals, with PBE0's charges and bond orders, in the DFT code (32 atoms): 90 s on 16 vCPUs (AMD EPYC).", "PBE0 single points without and with spin–orbit coupling, in the DFT code, 2 runs (65 to 97 atoms): 163 to 540 s each on 32 vCPUs (AMD EPYC, Intel Xeon).", "PBE0 single points without and with spin–orbit coupling, in the DFT code (32 atoms): 229 s on 8 vCPUs (AMD EPYC).", "PBE0-D3(BJ) single points of the two unrelaxed fragments, in the DFT code (65 atoms): 62 s on 32 vCPUs (AMD EPYC)."]}